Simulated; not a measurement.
{"formula": "ZnTe", "space_group": "P6_422", "property": "Seebeck coefficient against doping and temperature", "of": {"carriers": "electrons"}, "method": {"name": "Boltzmann equation at a constant relaxation time, on r²SCAN's bands with spin–orbit coupling and without rVV10", "program": "The DFT code and BoltzTraP2 26.3.1", "known_error": "In our tests on 18 doped crystals with gaps under 1 eV in r²SCAN, it missed 76 measured coefficients by 24 μV/K in the median, and nine in ten by under 100. Our checks add no k-points between the lines that a note describes, so a value can occasionally be off by several times what they show, above all where many bands cross near an edge, as in a supercell."}, "notes": ["Each mass is that of one parabolic band with as many electrons and the same conductivity or Seebeck coefficient. Those are of the electrons alone, and count the undoped crystal's own among them.", "The values without an axis are for grains of all orientations side by side.", "While one sign of carrier conducts, the coefficient depends on how the relaxation time changes with energy, and not on its length. The second set of values has scattering in proportion to the density of states, which in doped crystals missed measurements by more, nearly always falling short, and sometimes had the wrong sign.", "Doping only moves the Fermi level in the static crystal's bands, which is crude at 10²¹ per cm³. Phonon drag and polarons are left out, and whether the crystal can be so doped or so heated isn't calculated.", "The remaining notes are on the crystal's structure and ground state.", "Without spin–orbit coupling, a narrow gap in r²SCAN+rVV10 of a compound of Sb, Te, Hg or Tl can be too wide as well as too narrow.", "With spin–orbit coupling a gap in r²SCAN+rVV10 is usually too narrow, so it needn't be nearer the real one than the gap without."], "caution": "Some of these results are doubtful; see the notes after them.", "values": {"net_doping_per_cm3": [1e+18, 1e+19, 1e+20, 1e+21], "seebeck_coefficient_microvolt_per_K": {"300 K": [-385, -203, -68, null], "600 K": [-488, -294, -126, null], "900 K": [-531, -354, -176, -86]}, "seebeck_coefficient_with_scattering_by_density_of_states_microvolt_per_K": {"300 K": [-255, null, -37, null], "600 K": [-395, -213, -74, null], "900 K": [-455, -273, -106, 13]}, "seebeck_coefficient_by_axis_microvolt_per_K": {"a": {"300 K": [-377, -198, -65, null], "600 K": [-482, -289, -121, null], "900 K": [-534, -348, -170, -90]}, "c": {"300 K": [null, null, -69, null], "600 K": [-493, -298, -129, null], "900 K": [-529, -359, -180, -83]}}, "conductivity_over_relaxation_time_1e18_per_ohm_m_s": {"300 K": [0.14, 1.3, 11, null], "600 K": [0.12, 1.2, 11, null], "900 K": [0.11, 1.1, 10, 71]}, "conductivity_over_relaxation_time_by_axis_1e18_per_ohm_m_s": {"a": {"300 K": [0.096, 0.89, 7.5, null], "600 K": [0.082, 0.8, 7.1, null], "900 K": [0.075, 0.72, 6.6, 42]}, "c": {"300 K": [null, null, 19, null], "600 K": [0.2, 2.0, 19, null], "900 K": [0.19, 1.9, 18, 130]}}, "undoped_seebeck_coefficient_microvolt_per_K": {"600 K": -194, "900 K": -150}, "undoped_seebeck_coefficient_with_scattering_by_density_of_states_microvolt_per_K": {"600 K": -465, "900 K": -294}, "undoped_seebeck_coefficient_by_axis_microvolt_per_K": {"a": {"600 K": -586, "900 K": -357}, "c": {"600 K": null, "900 K": -39}}, "undoped_conductivity_over_relaxation_time_1e18_per_ohm_m_s": {"600 K": 0.0007, "900 K": 0.026}, "undoped_conductivity_over_relaxation_time_by_axis_1e18_per_ohm_m_s": {"a": {"600 K": 0.00035, "900 K": 0.014}, "c": {"600 K": 0.0014, "900 K": 0.051}}, "undoped_carriers_of_each_sign_per_cm3": {"600 K": 3500000000000000.0, "900 K": 1.4e+17}, "fermi_level_above_the_conduction_band_bottom_eV": {"300 K": [-0.03, 0.03, 0.17, null], "600 K": [-0.15, -0.02, 0.15, null], "900 K": [-0.28, -0.1, 0.12, 0.49]}, "conductivity_mass_in_electron_masses": {"300 K": [0.21, 0.22, 0.25, null], "600 K": [0.23, 0.24, 0.26, null], "900 K": [0.25, 0.26, 0.27, 0.4]}, "seebeck_mass_in_electron_masses": {"300 K": [0.43, 0.46, 0.5, null], "600 K": [0.48, 0.48, 0.52, null], "900 K": [0.52, 0.52, 0.56, 1.0]}, "highest_power_factor_over_relaxation_time_1e10_W_per_m_K2_s": {"300 K": 6.1, "600 K": 23, "900 K": 52}, "doping_at_that_power_factor_per_cm3": {"300 K": 3e+19, "600 K": 9e+20, "900 K": 1e+21}, "seebeck_coefficient_at_that_power_factor_microvolt_per_K": {"300 K": -125, "600 K": -59, "900 K": -86}, "with_a_coefficient_of_at_least_100_microvolt_per_K": {"highest_power_factor_over_relaxation_time_1e10_W_per_m_K2_s": {"600 K": 17, "900 K": 40}, "doping_at_that_power_factor_per_cm3": {"600 K": 9e+19, "900 K": 5e+20}, "seebeck_coefficient_at_that_power_factor_microvolt_per_K": {"600 K": -130, "900 K": -101}}, "gap_of_these_bands_eV": 0.94}, "structure": {"cell": {"a": 4.272, "c": 9.674}, "sites": [["Zn", "3c", 0.5, 0, 0], ["Te", "3d", 0.5, 0, 0.5]], "relaxed_in": "r²SCAN+rVV10", "starting_structure": "a calculated one from the Materials Project"}, "ground_state": {"method": "r²SCAN+rVV10", "program": "dft", "energy_above_hull_meV_per_atom": 141, "magnetic_order": "none"}, "notes_on_the_results": {"notes": ["The undoped crystal's own electrons and holes change the coefficient by 10 μV/K or more up to 10¹⁸ per cm³ at 900 K, and the second set's often at heavier doping and lower temperature too. Those values hang on the gap, and on giving electrons and holes the same relaxation time. r²SCAN usually makes a gap too narrow. HSE06 gives these bands a gap of 1.28 eV.", "The bands have a gap of 0.94 eV, against a gap of 1.08 eV without spin–orbit coupling.", "Within 0.3 eV of their bottom, the conduction bands have minima at Γ (one valley) and at K (2 valleys, 0.03 eV higher). Valleys with a barrier of under 15 meV between them count as one. Where two bands cross, the interpolation can make the crossing look like a valley.", "The sums count the calculated bands' states within 1.2 eV of the band edges, with BoltzTraP2's limit on the Fermi function's argument (fd._FD_XMAX) set to 60. For the second set, our script finds the mean squared velocity at each energy in bins of 0.005 meV, on up to eight randomly shifted k-meshes.", "BoltzTraP2 interpolated the bands from 1,723 k-points that symmetry leaves distinct, and misses further points near the edges by about 1 meV. The crystal's lattice planes lie up to 9.7 Å apart, so each k-point near a band edge was put on a line of 12 across the zone, at right angles to those planes. As a check, the sums were repeated with lines of half as many, and with a Fourier series that is smoother from one line to the next, each time with other random shifts. That changes the given tables of Seebeck coefficients and conductivities by 5% or less, with a coefficient's size taken as at least 86 μV/K and at most 500. Any that it changes by over 5%, or doesn't give, is null, as is an axis's coefficient wherever its conductivity is. So is any mass or power factor that rests on one, or itself changes by over 10%, or whose best doping isn't settled.", "The undoped values hang on the gap, and the coefficient above all on the assumption that electrons and holes have the same relaxation time. At 600 K they hold only for a perfect crystal, since a real one's defects can outnumber so few carriers. At 300 K so few carriers cross the gap that they aren't given.", "A Seebeck coefficient is also null where the Fermi level would lie over 0.5 eV beyond the gap, which wasn't calculated.", "The highest power factor is sought among the dopings of 10¹⁷ to 10²¹ per cm³ that give the coefficient the carriers' own sign, and leave the Fermi level within 0.5 eV of the gap. At 600 and 900 K it is still rising at one of those limits. At 600 and 900 K its coefficient is under 100 μV/K in size, so the carriers' own conduction of heat would leave a poor thermoelectric.", "The remaining notes are on the crystal's structure and ground state.", "The crystal's relaxation began in space group P3_121 with 6 atoms in the primitive cell, and ended within 0.03 Å of the higher symmetry of space group P6_422.", "The crystal lies 141 meV per atom above another structure of this formula, a measured one (COD 1540181) in space group F-43m."]}, "run_times": {"this_property": ["r²SCAN single point, 2 runs (6 atoms): 7 s (81 k-points) and 10 s (243 k-points) on 4 vCPUs (AMD EPYC).", "r²SCAN single point with band energies, 4 runs (6 atoms, 81 k-points): from 7 s (bands at 7 k-points) to 15 s (bands at 68 k-points) on 4 vCPUs (AMD EPYC), summing to 40 s.", "r²SCAN+SOC single point with band energies, 4 runs (6 atoms, 81 k-points): from 12 s (bands at 31 k-points) to 33 s (bands at 153 k-points) on 16 vCPUs (AMD EPYC), summing to 95 s.", "r²SCAN+SOC single point with band energies, 6 runs (6 atoms, 81 k-points): from 2.4 min (bands at 222 k-points) to 5.7 min (bands at 223 k-points) on 4 vCPUs (Intel Xeon), summing to 25 min.", "BoltzTraP2, band interpolation and Boltzmann transport, 3 runs (6 atoms, 14 bands): from 35 s to 83 s (both of those: 1,723 irreducible k-points) on 4 vCPUs (AMD EPYC), summing to 3.0 min.", "BoltzTraP2, band interpolation and search for valleys (6 atoms, 14 bands, 395 irreducible k-points): 12 s on 4 vCPUs (AMD EPYC).", "Together these used 2.4 vCPU-hours."]}}